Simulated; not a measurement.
{"formula": "Sr2Pt3Al5", "space_group": "Ibam", "property": "optical response and colour of a metal", "method": {"name": "r²SCAN", "program": "dft", "known_error": "In our tests on 21 metals, its reflectance near 633 nm missed the measured one by 4 percentage points in the median, but by 19 to 28 in copper, TiN and AuAl₂, and in an earlier test by 38 in VN."}, "notes": ["The spectrum is that of independent particles, without local fields or spin–orbit coupling. The free electrons' damping isn't calculated, but taken as 0.1 eV. The transitions between bands are smeared by 0.1 eV, and their lifetimes, which would smooth peaks and dips, are left out.", "A reflectance is a flat surface's at normal incidence, and the colour is that of its mirror reflection in daylight. They and ε are means over polarisations. The film is free-standing and has that mean ε, and the sunlight is AM1.5G. The sphere is far smaller than the wavelength, and a value for a range is a mean over photon energy.", "The lowest plasmon is taken as the first energy at which ε₁ rises through zero with an ε₂ under 2, or under 5 if that zero is sharp. The strongest peak of energy loss can lie far higher. Over 8 eV ε₁ often grazes zero, so the plasmon can be many eV wide, and another zero could have counted. Its energy hasn't been tested against measurement."], "structure": {"cell": {"a": 10.576, "b": 12.584, "c": 5.962}, "sites": [["Sr", "8j", 0.2301, 0.3629, 0], ["Pt", "4a", 0, 0, 0.25], ["Pt", "8j", 0.1075, 0.6365, 0], ["Al", "4b", 0.5, 0, 0.25], ["Al", "8g", 0, 0.2224, 0.25], ["Al", "8j", 0.1558, 0.0973, 0]], "relaxed_in": "r²SCAN", "starting_structure": "a calculated one from the Alexandria database"}, "values": {"unscreened_plasma_energy_of_free_electrons_eV": 3.09, "least_unscreened_plasma_energy_over_polarisations_eV": 2.55, "polarisation_of_plasmon_and_onset": "along c", "lowest_plasmon_eV": 14.51, "interband_onset_eV": null, "reflectance_percent": {"450 nm": 46, "550 nm": 54, "633 nm": 60, "650 nm": 61}, "permittivity_at_633_nm": {"ε1": -7.1, "ε2": 14}, "interband_ε2": {"0.5 eV": 80, "0.75 eV": 53, "1 eV": 35, "1.25 eV": 31, "1.5 eV": 23, "2 eV": 14, "3 eV": 8.3, "5 eV": 7.8}, "plasmonic_quality_−ε1/ε2_at_633_nm": 0.5, "colour_CIELAB": {"L*": 79, "a*": 4, "b*": 8, "C*": 9}, "sunlight_absorbed_by_an_opaque_piece_percent": 39, "daylight_through_a_10_nm_film_percent": 36, "width_of_hyperbolic_range_eV": 0.0, "absorption_of_a_small_sphere_in_water_um2_per_um3": {"400 to 700 nm": 25, "700 to 1350 nm": 5.4}, "mean_interband_ε2_from_800_to_2500_nm": 41}, "ground_state": {"method": "r²SCAN", "program": "dft", "energy_above_hull_meV_per_atom": 59, "magnetic_order": "none"}, "notes_on_the_results": {"notes": ["The free electrons' plasma energy is 3.09 eV (2.5 along a, 3.2 along b and 3.4 along c). The plasmon is given for light polarised along c, where the crystal conducts best. That polarisation's ε₁ first rises through zero at 6.61 eV, but with an ε₂ of 3.6 that is too damped to count as a plasmon. With such a loss a zero counts only if its width is under a fifth of its energy, and this one's width is more than that energy. The lowest zero that is sharp, or has little loss, is the plasmon at 14.51 eV.", "For light polarised along c, the ε₂ of the transitions between bands is already over 1 at 0.3 eV, the lowest energy that is looked at, so no onset is given. A clear window, in which it stays under 1 just above the plasmon, is looked for only where the plasmon lies under 5 eV.", "At 633 nm, by axis, ε is −9.2 + 13i along a, −8.6 + 15i along b and −3.6 + 15i along c. Depending on the polarisation, it reflects 64% along a, 63% along b and 54% along c, a contrast of 10 points.", "The absorption of a small sphere of it in water has no strong, clear peak between 0.5 and 5 eV, but rises to 67 μm² per μm³ by 5 eV. The sphere's plasmon needs ε₁ near −3.5 and a small ε₂.", "From 3.16 eV to 4.94 eV, ε₁ is negative for one polarisation and positive for another, and that is the widest of several such stretches. But to count as hyperbolic it has to be larger in size than ε₂ in both, and no such range is 0.05 eV wide. Within that stretch it comes nearest at 4.59 eV, where ε is 2.1 + 8.2i along a, −0.51 + 9.0i along b and −1.8 + 6.9i along c."]}, "run_times": {"this_property": ["r²SCAN single point with independent-particle optics (20 atoms, 160 k-points, 80-point k-mesh for the optics, 255 bands, k·p interpolation between the k-points): 64 s on 16 vCPUs (AMD EPYC)."]}}